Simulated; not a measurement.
{"formula": "Al2GeSe", "space_group": "I-42d", "property": "piezoelectric response", "method": {"name": "r²SCAN, from the Berry phases and stresses of strained cells, the Born charges and the vibrations at Γ, at 0 K", "program": "dft", "known_error": "In our tests of r²SCAN on three crystals like wurtzite, d₃₃ was 2 to 20% from the measured one, and a soft crystal's coefficients, or those whose electrons' and atoms' parts largely cancel, can be much further off."}, "notes": ["The coefficients are the independent ones of one domain, in Voigt's notation, with x along a and y in the plane of a and b. e is for a held strain, and d for a free crystal.", "The remaining notes are on the crystal's structure and ground state.", "The gap in r²SCAN is typically 20 to 30% too narrow, by our tests."], "caution": "Some of these results are doubtful; see the notes after them.", "structure": {"cell": {"a": 5.723, "c": 11.576}, "sites": [["Al", "8d", 0.2316, 0.25, 0.125], ["Ge", "4a", 0, 0, 0], ["Se", "4b", 0, 0, 0.5]], "relaxed_in": "r²SCAN", "starting_structure": "a calculated one from the Alexandria database"}, "values": {"largest_longitudinal_e_C_per_m2": 0.26, "largest_longitudinal_d_pC_per_N": 2.8, "largest_shear_d_pC_per_N": 5.4, "size_of_hydrostatic_d_pC_per_N": 0.0, "largest_longitudinal_g_mV_m_per_N": 26.1, "largest_thickness_coupling_k2_percent": 0.5, "largest_shear_thickness_coupling_k2_percent": 1.2, "largest_clamped_film_e31f_C_per_m2": 0.24, "largest_harvesting_figure_GPa": 0.6, "e_C_per_m2": {"e14": 0.24, "e36": 0.19}, "d_pC_per_N": {"d14": 5.4, "d36": 4.0}, "elastic_constants_GPa": {"C11": 93.1, "C12": 49.4, "C13": 45.7, "C33": 99.7, "C44": 45.2, "C66": 48.6}}, "ground_state": {"method": "r²SCAN", "program": "dft", "energy_above_hull_meV_per_atom": 13, "magnetic_order": "none"}, "notes_on_the_results": {"notes": ["The longitudinal e is largest in size along (x, y, z) = (0.58, 0.58, 0.58), at +0.26 C/m². Of that, +0.86 comes from the electrons with the atoms held, and −0.60 from the atoms' shifts.", "A plate's most nearly longitudinal thickness vibration has a coupling k² of up to 0.5%, with the plate's normal along (x, y, z) = (0.58, 0.58, 0.58). Along it, the static permittivity with the cell held is 12.2, and the stiffness against stretching is 125 GPa. A shear thickness vibration's k² is up to 1.2%, with the normal along the lattice's [110].", "In a film that its substrate holds in the plane, the transverse coefficient e₃₁,f, which is the charge on its faces for a stretch in the plane, is up to 0.24 C/m² in size, with the film's normal along a. The harvesting figure e₃₁,f²/ε is up to 0.6 GPa, with the normal along a, where the film's relative permittivity is 12.1.", "In size, the largest longitudinal d is 2.8 pC/N, along (x, y, z) = (0.58, 0.58, 0.58). The largest voltage coefficient g of a plate with electrodes on its faces, which is d over the free crystal's permittivity, both along its normal, is 26.1 mV m/N, along (x, y, z) = (0.58, 0.58, 0.57). The largest shear coefficient of any cut is 5.4 pC/N in size, with the field along a, and the shear in the plane normal to the field. The crystal isn't polar, so an equal pressure on all sides gives no polarisation.", "The electrons' and the atoms' parts largely cancel, so e and the figures that follow from it are rough."]}, "run_times": {"this_property": ["r²SCAN DFPT Γ-point phonons, permittivity and Born charges with their ground state (8 atoms, 75 k-points, 672-point k-mesh for the field's response in a reduced basis): 2.0 min on 16 vCPUs (AMD EPYC).", "r²SCAN single point with Berry-phase polarisation, 5 runs (8 atoms, 6×6×6 k-mesh): 39 to 59 s each on 4 vCPUs (AMD EPYC), summing to 4.0 min.", "Together these used 47 vCPU-minutes."]}}